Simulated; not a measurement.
{"formula": "LaMo6Se4S4", "space_group": "P1", "property": "surface energy and work function", "of": {"face": "(0 0 1)", "terminations": ["La, with Se at 0.80 Å and MoS at 1.64 Å beneath it as cut", "Se, with MoSeS at 0.84 Å beneath it as cut"]}, "method": {"name": "r²SCAN on a slab", "program": "dft", "known_error": "In our r²SCAN tests, work functions were 0.2 eV too low on average and up to 0.7 (37 faces of 16 crystals), and five elements' mean surface energies within 21% of measurement; compounds' are untested."}, "notes": ["The surface stress is rough: in our test on one face of a metal, it went from 0.8 to 1.9 N/m with the mesh and the thickness.", "The slab's two sides differ, so its energy and stress are their means, and any pair of numbers is in the order of the terminations.", "The slab is bare and stoichiometric. A learned potential (PET-OMat) chose its cut and starting positions, from which r²SCAN relaxed it, with its middle held. A reconstruction may have been missed, and no other thickness was tried."], "structure": {"cell": {"a": 6.68, "b": 6.694, "c": 6.743, "alpha": 90.34, "beta": 90.87, "gamma": 90.66}, "sites": [["La", "1a", 0, 0, 0], ["Mo", "1a", 0.2465, 0.5389, 0.577], ["Mo", "1a", 0.426, 0.2179, 0.441], ["Mo", "1a", 0.4502, 0.5598, 0.2389], ["Mo", "1a", 0.5684, 0.4029, 0.7585], ["Mo", "1a", 0.594, 0.7501, 0.5556], ["Mo", "1a", 0.7749, 0.4232, 0.4207], ["Se", "1a", 0.2551, 0.86, 0.3725], ["Se", "1a", 0.3908, 0.7375, 0.8774], ["Se", "1a", 0.6268, 0.2282, 0.1187], ["Se", "1a", 0.8938, 0.6112, 0.7531], ["S", "1a", 0.1351, 0.3591, 0.2638], ["S", "1a", 0.2513, 0.2265, 0.7492], ["S", "1a", 0.7443, 0.114, 0.6189], ["S", "1a", 0.7688, 0.7362, 0.2478]], "relaxed_in": "r²SCAN", "starting_structure": "a calculated one from the Materials Project", "slab": {"atoms": 30, "thickness_A": 13.5, "surface_cell": {"a": 6.69, "b": 6.68, "gamma": 89.3}}}, "values": {"mean_surface_energy_J_per_m2": 0.74, "work_function_eV": [1.86, 5.32], "mean_tensile_surface_stress_averaged_over_directions_N_per_m": -0.4, "outer_atoms_move_out_from_slab_middle_A": [{"La": -0.72}, {"Se": 0.07}]}, "ground_state": {"method": "r²SCAN", "program": "dft", "energy_above_hull_meV_per_atom": 6, "magnetic_order": "none"}, "notes_on_the_results": {"notes": ["The cut breaks 4.5 La–S (2.83 to 3.17 Å), 4.5 La–Se (3.15 to 3.28 Å) and 4.5 Mo–Se (2.73 to 2.74 Å) bonds per nm², for the two new faces together.", "Another cut of this face gives 0.63 J/m², as the mean of its two sides.", "The remaining notes are on the crystal's structure and ground state.", "The ground state's Fermi level lies about 0.2 eV below a gap of about 1.0 eV, with 1 hole between them for every 15 atoms."]}, "run_times": {"this_property": ["The learned potential PET-OMat, first guess at the structure, which DFT may not use (15 atoms): 8 s on 4 vCPUs (Intel Xeon).", "The learned potential PET-OMat, screening and relaxations of candidate slabs, 3 runs (at most 112 atoms): from 90 s (1 face) to 5.4 min (14 faces) on 16 vCPUs, summing to 8.9 min.", "r²SCAN relaxation in a fixed cell (45 atoms, 24 k-points, cell with vacuum, 6 steps): 2.4 min on 16 vCPUs (Intel Xeon).", "r²SCAN single point, 2 runs: 7 s (45 atoms, 54 k-points, cell with vacuum) and 12 s (30 atoms, 450 k-points) on one H100 GPU.", "r²SCAN single point (15 atoms, 756 k-points): 75 s on 16 vCPUs (AMD EPYC).", "r²SCAN relaxation in a fixed cell, 4 runs (cell with vacuum): from 89 s (30 atoms, 36 k-points, 11 steps) to 1.8 min (60 atoms, 18 k-points, 6 steps) on 16 vCPUs (AMD EPYC), summing to 6.6 min.", "r²SCAN single point, 7 runs: from 74 s (15 atoms, 810 k-points) to 3.6 min (60 atoms, 45 k-points, cell with vacuum) on 16 vCPUs, summing to 14 min.", "r²SCAN single point with band energies, 2 runs (30 atoms, 81 k-points, bands at 20 k-points, cell with vacuum): 81 s to 3.5 min each on 16 vCPUs.", "Together these used 10 vCPU-hours and 19 s of an H100.", "These runs were for 5 cuts of its faces together."]}}